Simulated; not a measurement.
{"property": "core-level binding energies and their shifts (XPS)", "surface": "β-Si₃N₄(0001) with 6.0 NH₂ and 6.0 NH per nm²", "species": "MeSO3H (methanesulfonic acid), after a reaction on the surface. It is split into CH3O3S (with no bond to the surface) and H (bonded to the surface's N). Within the adsorbate 1 O–H bond opened.", "structure_from": "r²SCAN+rVV10 in our DFT code relaxed it, after a search with a learned potential. That search was for the whole adsorbate and met this product on the way, so other products may lie lower, and the barrier to it wasn't calculated. In that functional it lies at -1.60 eV from the clean slab and the free adsorbate.", "series": ["Core levels of the products of the adsorption of MeSO3H on the metals, nitrides and oxides that meet in selective deposition, changing the surface"], "slab": "The slab was cut from the bulk crystal, with five atomic planes. Its lowest layers are held at the bulk's places, and their cut bonds are capped with H. Its top was annealed with the learned potential PET-MAD-S 1.6, and r²SCAN+rVV10 then chose among several forms. Here its cell has 45 Si, 69 N, 49 H, C, S and 3 O in all, on 1.50 nm², which makes 0.67 of the added species per nm². The crystal's own narrow channels run straight through the slab, to its held back.", "definition": "A binding energy is the energy that takes one electron out of that atom's core shell, with the other electrons relaxed and the nuclei held, as in the main line of an X-ray photoelectron spectrum (XPS). It counts from the clean face's vacuum level, with the substrate's own lines held where they are on the clean face, as spectra are aligned in practice. A measured spectrum counts from the sample's Fermi level, and so lies several eV lower, so it's the distances between the lines here, the substrate's included, that compare with one. A shift is this line less the other, so that a positive one is a higher binding energy. Its initial-state part is the change in the depth of the shell's Kohn–Sham level without a hole, and its final-state part is the rest, which is negative where the hole is better screened. Satellites, multiplets and vibrations are left out.", "method": "Plane-wave PAW DFT in VASP 6.6.1, in r²SCAN, HSE06 and PBEsol, all on that one structure, with a cutoff of 450 eV, real-space projectors, Gaussian smearing of 0.05 eV, the Γ point, and the Coulomb kernel cut off across the vacuum. The PAW files are Si_GW, N_GW, H, C, S_GW and O. Each energy is the difference of two self-consistent total energies, with and without the hole (ΔSCF). The hole is spherical and has no spin, and the rest of the core is frozen. The runs have no spin. The electron leaves the slab. Our own classical correction turns the thin slab, with a hole in every cell, into a thick solid with one hole. It treats the hole as a charge in a layered dielectric (after Komsa and Pasquarello, Phys. Rev. Lett. 110, 095505, 2013), whose permittivity is the slab's own answer to a field in r²SCAN. With a hole the bands' fillings are held, with few or no empty bands, so VASP's warnings of too few bands and of their order are expected. The energy is minimised until a step gains under 3 meV, or for at most 16 steps (twice, if those still gain over 30), in PBEsol from the ground state's orbitals, and then in each other functional from the last one's. That aims at the state which grows out of the ground state, though where the hole pulls an empty level down, electrons can drift into it. Charges are Bader's, from critic2, and count the hole's own. They're only a rough guide to a shift, since a hole makes its atom's basin swell, and the border between two atoms of one element moves easily. So a species' gain of Bader electrons overstates what the hole draws from the slab, most of all where its atom is bonded to the surface. A bond here is a distance within about 0.4 Å of the sum of two covalent radii.", "scale": "The calculation gives only differences, so each functional is made to match one measured line of each element, which no shift depends on: S 2p3/2 at 170.2 eV in H2S gas (as given by Jolly, 1980); O 1s at 539.9 eV in H2O gas (as given by Ozaki et al., 2016); C 1s at 290.84 eV in CH4 gas (as given by Wang and Chong, 2025); N 1s at 405.52 eV in NH3 gas (as given by Jana and Herbert, 2023); Si 2p3/2 at 107.1 eV in SiH4 gas (our estimate from the 107.3 eV that Ozaki et al., 2016 give for Si 2p, which we take for the doublet's centre).", "known_errors": "Our lab check was on OH, water and small molecules on oxides, half of them on TiO₂. r²SCAN missed 14 measured shifts between two lines of one element in one sample by 0.30 eV on average, or 11% of their mean size (HSE06 by 0.31 eV and PBEsol by 0.29 eV), and by 1.1 at most, and had the right sign in 14 of the 14 of 0.2 eV or more. It missed 4 distances between lines of unlike elements by 0.34 eV on average, or 0.16% (HSE06 by 0.26 eV and PBEsol by 0.53 eV), and by 0.5 at most. That met our own marks. It had no case like this one, with such a species on this sort of substrate, so these values' errors may be larger. On the molecules by which we chose the PAW files, r²SCAN's shifts differed on average from those of all-electron PySCF, whose whole core relaxes, by 0.29 eV for S (6%; 6 molecules; 0.05 eV in the final-state part alone), 0.03 eV for O (2%; 8 molecules; 0.05 eV in the final-state part alone), 0.05 eV for C (1%; 10 molecules; 0.03 eV in the final-state part alone), 0.04 eV for N (1%; 8 molecules; 0.02 eV in the final-state part alone) and 0.18 eV for Si (7%; 6 molecules; 0.11 eV in the final-state part alone). In tests on a few insulators and semiconductors, a line moved by 0.03 eV on average and 0.16 at most with the holes twice as far apart, at the same coverage (21 holes, in PBEsol); by 0.03 eV on average and 0.10 at most with a thicker slab (9 holes, in PBEsol); by 0.01 eV on average and 0.08 at most with a finer k-mesh (15 holes, in PBEsol); by 0.03 eV on average and 0.13 at most with a cutoff of 600 eV and exact projectors (9 holes, in r²SCAN). Between our thin slabs of one compound, the distance of the substrate's own lines from each other varies by up to about 0.4 eV (0.7 in SrTiO₃). No shift of a surface species from a free molecule was checked against measurements, and such a one also has the error of the face's vacuum level. The lines are for this coverage, and include the field of the species in the other cells. In three PBEsol tests outside metals, a quarter of the coverage moved a line by 0.14 to 0.37 eV, or 14 to 27% of the species' change to the vacuum level. A line also depends on its structure: bonds 0.02 Å shorter moved one molecule's Hf 4f by 0.22 eV.", "substrate": {"about": "Its own lines are of a hole on one atom near the clean slab's middle, which is only 4 Å under its outermost atoms, moved by their initial-state shifts to the mean of that element's atoms there.", "binding_energy_eV": {"Si 2p3/2": {"r²SCAN": 104.67, "HSE06": 104.68, "PBEsol": 104.55}, "N 1s": {"r²SCAN": 400.42, "HSE06": 400.44, "PBEsol": 400.55}}, "standard_deviation_of_those_atoms'_levels_in_r²SCAN_eV": {"Si": 0.05, "N": 0.1}, "electronic_permittivity_in_the_slab's_middle_in_r²SCAN": 4.0, "change_of_the_vacuum_level_from_the_clean_face's_in_r²SCAN_eV": 0.51}, "lines": [{"line": "S 2p3/2", "atom": "S1", "which_is": "S in CH3O3S (which has no bond to the surface), bonded to 3 O and C", "atoms_like_it_with_itself": 1, "bond_lengths_ang": {"O": [1.46, 1.46, 1.48], "C": [1.77]}, "hydrogen_bonds": ["accepted from N, 2.55 Å from the H"], "height_over_the_clean_face's_outermost_heavy_atom_ang": 2.0, "binding_energy_eV": {"r²SCAN": 171.76, "HSE06": 171.93, "PBEsol": 171.46}, "shifts": [{"from": "free MeSO3H's S bonded to 3 O and C", "eV": {"r²SCAN": -3.1, "HSE06": -3.15, "PBEsol": -3.09}, "initial-state_part_in_r²SCAN_eV": -1.87, "final-state_part_in_r²SCAN_eV": -1.23}], "in_r²SCAN": {"bader_charge_without_and_with_the_hole_e": [3.25, 2.42], "species'_gain_of_bader_electrons_with_the_hole": 0.09, "correction_for_the_hole's_images_already_included_eV": 2.44}}, {"line": "O 1s", "atom": "O2", "which_is": "O in CH3O3S (which has no bond to the surface), bonded to S", "atoms_like_it_with_itself": 3, "bond_lengths_ang": {"S": [1.46]}, "hydrogen_bonds": ["accepted from N, 1.98 Å from the H"], "height_over_the_clean_face's_outermost_heavy_atom_ang": 1.7, "binding_energy_eV": {"r²SCAN": 535.3, "HSE06": 535.27, "PBEsol": 535.39}, "shifts": [{"from": "free MeSO3H's O bonded to S", "eV": {"r²SCAN": -3.14, "HSE06": -3.18, "PBEsol": -3.13}, "initial-state_part_in_r²SCAN_eV": -1.79, "final-state_part_in_r²SCAN_eV": -1.35}], "in_r²SCAN": {"bader_charge_without_and_with_the_hole_e": [-1.37, -0.77], "species'_gain_of_bader_electrons_with_the_hole": 0.09, "range_of_the_like_atoms'_initial-state_shifts_from_this_one_eV": [-0.01, 0.2], "correction_for_the_hole's_images_already_included_eV": 2.41}}, {"line": "C 1s", "atom": "C3", "which_is": "C in CH3O3S (which has no bond to the surface), bonded to 3 H and S", "atoms_like_it_with_itself": 1, "bond_lengths_ang": {"H": [1.09, 1.09, 1.09], "S": [1.77]}, "height_over_the_clean_face's_outermost_heavy_atom_ang": 3.8, "binding_energy_eV": {"r²SCAN": 289.56, "HSE06": 289.61, "PBEsol": 289.54}, "shifts": [{"from": "free MeSO3H's C bonded to 3 H and S", "eV": {"r²SCAN": -2.58, "HSE06": -2.6, "PBEsol": -2.56}, "initial-state_part_in_r²SCAN_eV": -1.62, "final-state_part_in_r²SCAN_eV": -0.96}], "in_r²SCAN": {"bader_charge_without_and_with_the_hole_e": [-0.18, -1.17], "species'_gain_of_bader_electrons_with_the_hole": 0.07, "correction_for_the_hole's_images_already_included_eV": 2.62}}, {"line": "N 1s", "atom": "N4", "which_is": "surface N bonded to 3 H and Si", "atoms_like_it_with_itself": 1, "bond_lengths_ang": {"H": [1.02, 1.05, 1.05], "Si": [1.83]}, "hydrogen_bonds": ["donated to N, 1.80 Å from the H", "donated to S, 2.55 Å from the H", "donated to O, 1.68 Å from the H"], "height_over_the_clean_face's_outermost_heavy_atom_ang": 0.0, "binding_energy_eV": {"r²SCAN": 404.36, "HSE06": 404.41, "PBEsol": 404.23}, "shifts": [{"from": "the substrate's own line", "eV": {"r²SCAN": 3.94, "HSE06": 3.97, "PBEsol": 3.68}, "initial-state_part_in_r²SCAN_eV": 2.87, "final-state_part_in_r²SCAN_eV": 1.07}], "in_r²SCAN": {"bader_charge_without_and_with_the_hole_e": [-1.54, -1.42], "correction_for_the_hole's_images_already_included_eV": 2.11}}], "agreement_of_the_functionals": {"shifts_whose_sign_they_agree_on": 4, "shifts_whose_sign_they_disagree_on": 0, "their_mean_span": "0.11 eV, or 3% of the shifts' mean size"}, "clean_face's_top_atoms'_binding_energies_in_r²SCAN_eV": ["N bonded to 2 H and Si, 0.0 Å deep: 402.16", "N bonded to H and 2 Si, 1.5 Å deep: 400.95", "N bonded to 3 Si, 1.2 Å deep: 400.59", "N bonded to 3 Si, 2.9 Å deep: 400.64"], "structure": {"about": "In Å, with z along the outward normal. The atoms with lines are numbered, and the rest of the species and the slab's nearest atoms follow.", "cell_ang": [[13.158, 0.0, 0.0], [-6.579, 11.395, 0.0], [0.0, 0.0, 23.0]], "atoms": ["S1 0.00 0.00 0.00", "O2 1.24 -0.66 -0.39", "C3 0.13 0.30 1.74", "N4 -2.45 1.20 -2.05", "O -1.20 -0.81 -0.20", "O -0.14 1.34 -0.61", "H 1.00 0.92 1.92", "H 0.24 -0.67 2.24", "H -0.78 0.80 2.08", "H -3.17 1.37 -1.36", "H -2.51 0.20 -2.35", "H -1.53 1.31 -1.56", "Si -2.76 2.21 -3.54", "H 2.32 0.66 -1.39", "H -0.59 -2.55 -1.30", "H 0.34 1.86 -2.67", "H 1.01 -2.60 -1.75", "H 1.70 -1.03 -2.73", "H 2.08 2.26 -1.73", "H -1.28 -1.26 -2.89", "N -4.45 2.37 -3.53", "N -2.09 -1.12 -3.51", "N -2.09 3.75 -3.28", "N -2.33 1.30 -4.92", "N 2.65 1.45 -1.93", "N 0.07 -2.89 -1.98", "H -4.78 3.08 -2.88", "N 0.24 2.37 -3.54", "H -0.29 4.43 -1.16", "H -5.62 1.32 -1.85", "H -3.61 -2.69 -1.18", "Si -1.60 -0.27 -4.93", "N 2.14 -1.46 -3.53"]}, "run_times": ["the ground state of a slab in VASP, in PBEsol and then r²SCAN and then HSE06, with its answer to a field (168 atoms): 2,436 s on 16 vCPUs (AMD EPYC).", "a core hole of a slab in VASP, in PBEsol and then r²SCAN and then HSE06, 4 runs (168 atoms): 911 to 1,151 s each on 16 vCPUs (AMD EPYC)."]}